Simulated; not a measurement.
{"formula": "NaTaVO5", "space_group": "C2/c", "property": "magnetic ground state among collinear orders", "method": {"name": "r²SCAN+U (U = 1 eV on V)", "program": "dft", "known_error": "On oxides and halides with a U in our tests, it told rightly whether a magnet has a net moment or is an antiferromagnet in 158 of 184, missed measured ordered moments by 0.3 μB on average, and gave an order to 10 of 11 that really have none. Its competing phases and elements may have used any of our builds. Put on one zero, their energies agreed within 0.13 meV per atom in nine of ten, but about one magnetic run in fifty ended in another state."}, "notes": ["The moments are spins alone, and a site's is that within a sphere whose radius is about 0.4 of its atom's shortest bond.", "The values with spin–orbit coupling rest on a further run, with no atom moved and the spins started along c. All the others leave it out.", "A U can give moments to a compound with one d electron that really has none, as it does the metal SrVO₃, and VO₂, whose ions really pair."], "caution": "Some of these results are doubtful; see the notes after them.", "values": {"magnetic_order": "antiferromagnetic", "kind_of_order_is_decided_in_this_method": true, "net_moment_μB_per_formula_unit": 0.0, "site_moments_μB": {"V": [0.72, -0.72]}, "with_spin_orbit": {"sizes_of_spin_moments_μB": {"V": 0.72}}, "without_it_on_the_same_k_points": {"sizes_of_spin_moments_μB": {"V": 0.72}}, "list_of_orders": [{"order": "the ground state's order (spins opposed in all of the V–V pairs at 4.14 Å and all at 4.91 Å)", "energy_meV_per_magnetic_atom": -1.1}, {"order": "spins opposed in half of the V–V pairs at 4.14 Å and half at 4.91 Å", "energy_meV_per_magnetic_atom": -0.5}, {"order": "spins opposed in half of the V–V pairs at 4.14 Å and none at 4.91 Å", "energy_meV_per_magnetic_atom": -0.2}, {"order": "spins opposed in none of the V–V pairs at 4.14 Å and all at 4.91 Å", "energy_meV_per_magnetic_atom": -0.1}, {"order": "parallel spins", "energy_meV_per_magnetic_atom": 0}]}, "structure": {"cell": {"a": 6.742, "b": 9.106, "c": 7.418, "beta": 112.99}, "sites": [["Na", "4e", 0, 0.3246, 0.25], ["Ta", "4a", 0, 0, 0], ["V", "4e", 0, 0.6767, 0.25], ["O", "4e", 0, 0.0672, 0.25], ["O", "8f", 0.0902, 0.2008, 0.6089], ["O", "8f", 0.1904, 0.4456, 0.9154]], "relaxed_in": "r²SCAN+U (U = 1 eV on V)", "starting_structure": "a calculated one from the Alexandria database"}, "ground_state": {"method": "r²SCAN+U", "program": "dft", "energy_above_hull_meV_per_atom": 62}, "notes_on_the_results": {"notes": ["By their coarse meshes of k-points, the list's energies can be several meV off.", "Spins are opposed in all of the V–V pairs at 4.14 Å and in all at 4.91 Å. The spins form alternating (001) layers, 3.4 Å apart.", "This is the lowest state found from 12 collinear starts. The list's distances and energies, per V, are from rougher runs with fewer k-points, on the structure relaxed from parallel spins. With the full k-points, and relaxed only where that promised a gain, this state lies 1.1 meV per V below parallel spins. Relaxing this order promised next to no gain, so its structure is the one to which the parallel start relaxed. The list leaves out further states, from +0.2 up.", "The electrons with a U may settle in several states, and this is the lowest that a search found in this cell."]}}